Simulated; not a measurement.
{"formula": "Ag3Sc3HfS8", "space_group": "C2/m", "property": "lattice thermal conductivity", "of": {"temperature_K": 300}, "method": {"name": "harmonic phonons by finite displacements in r²SCAN", "program": "Our DFT code for the forces and phonopy 4.13 for the interpolation, with our own scripts for the force constants and sums", "known_error": "In our tests of r²SCAN, 11 of 136 crystals with a measured structure had an imaginary mode, and in 7 crystals whose lowest mode was at 20i to 73i cm⁻¹, VASP's lay within 9 cm⁻¹ of it."}, "notes": ["The values leave out spin–orbit coupling.", "The remaining notes are on the crystal's structure and ground state.", "r²SCAN puts Cu's and Ag's filled d levels too high, so such a compound's gap is typically 0.6 to 1.1 eV too narrow, and can close."], "caution": "The crystal's structure or ground state is in some doubt; see the notes after the results.", "values": {"conductivity_W_per_m_K": null}, "structure": {"cell": {"a": 13.014, "b": 7.448, "c": 10.083, "beta": 139.42}, "sites": [["Ag", "2a", 0, 0, 0], ["Ag", "4e", 0.25, 0.25, 0], ["Sc", "2c", 0, 0, 0.5], ["Sc", "4f", 0.25, 0.25, 0.5], ["Hf", "2d", 0, 0.5, 0.5], ["S", "4i", 0.0383, 0, 0.2832], ["S", "4i", 0.4615, 0, 0.7126], ["S", "8j", 0.2102, 0.2523, 0.7164]], "relaxed_in": "r²SCAN", "starting_structure": "a calculated one from the Alexandria database"}, "ground_state": {"method": "r²SCAN", "program": "our DFT code", "energy_above_hull_meV_per_atom": 39, "magnetic_order": "none"}, "notes_on_the_results": {"notes": ["No conductivity was calculated, since the Boltzmann equation needs every phonon to be real.", "There are imaginary modes at 6 of the 6 wavevectors that were calculated. The lowest calculated mode is 42i cm⁻¹ at Γ. It has 70% of its kinetic energy on Ag, 14% on S and 11% on Hf, and moves the atoms mostly along b. Ag moves furthest. So the crystal would distort at 0 K, unless zero-point motion prevents it. Heat can make such a structure stable, which harmonic phonons can't show.", "The remaining notes are on the crystal's structure and ground state.", "The crystal's relaxation moved far from the starting structure."]}, "run_times": {"this_property": ["Our DFT code, r²SCAN single point, 128 runs: from 13 s (15 atoms, 128 k-points) to 1.9 min (30 atoms, 64 k-points) on 16 vCPUs, summing to 93 min.", "Our DFT code, r²SCAN DFPT permittivity and Born charges with their ground state (15 atoms, 72 k-points, further k-points of its own for the field's response): 92 s on 16 vCPUs (AMD EPYC).", "phonopy, phonon spectrum and thermal properties from given force constants (15 atoms): 5 s on 4 vCPUs (AMD EPYC).", "phonopy, phonon density of states from given force constants (15 atoms): 3 s on 4 vCPUs (AMD EPYC).", "Together these used 25 vCPU-hours."]}}